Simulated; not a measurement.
{"formula": "Mn7Fe3", "space_group": "P2_1", "property": "electric field gradients and quadrupole couplings", "method": {"name": "r²SCAN", "program": "dft", "known_error": "In our tests on 74 crystals, none a known magnet or with a U, 83 quadrupole couplings lay typically 10% from the measured ones, but small ones can be far off, and in four salts with nearly degenerate d orbitals Fe's Mössbauer splittings were mostly 1.6 to 3 times too large."}, "notes": ["The gradients are for atoms at rest. Vzz is the tensor's principal value of largest size. A coupling is the size of eQVzz/h, for the isotope's tabulated quadrupole moment Q (Stone, IAEA, INDC(NDS)-0833, 2021). A site's number counts its element's sites in the structure's order.", "The gradients are those of the magnetic state, whose order, uneven filling of the orbitals or slight distortion can give a site a gradient or an asymmetry that the structure's symmetry forbids. Where it makes a site's atoms differ, the largest is given. An NQR line leaves out the hyperfine field of that order, which would split it.", "The remaining notes are on the crystal's structure and ground state.", "r²SCAN puts the magnetic metals Cr, Fe and Co too low in energy beside many of their compounds, so one that has been made can seem unstable, most of all where that element is among its competing phases.", "r²SCAN can give a metal moments that are too large, or that the real one lacks, and can choose the wrong order.", "r²SCAN's large moments on Mn made several metals' volumes over 5% too large in our tests."], "caution": "Some of these results are doubtful; see the notes after them.", "structure": {"cell": {"a": 6.507, "b": 6.4, "c": 6.471, "beta": 90.65}, "sites": [["Mn", "2a", 0.0509, 0, 0.0388], ["Mn", "2a", 0.1386, 0.3269, 0.2901], ["Mn", "2a", 0.1781, 0.9374, 0.4391], ["Mn", "2a", 0.203, 0.5748, 0.6286], ["Mn", "2a", 0.2936, 0.6761, 0.117], ["Mn", "2a", 0.3872, 0.9227, 0.7928], ["Mn", "2a", 0.4507, 0.2496, 0.5529], ["Fe", "2a", 0.0622, 0.1892, 0.6824], ["Fe", "2a", 0.3207, 0.312, 0.9333], ["Fe", "2a", 0.4343, 0.0612, 0.1834]], "relaxed_in": "r²SCAN", "starting_structure": "a calculated one from the Alexandria database"}, "values": {"sites": {"Mn1": {"Vzz_1e21_V_per_m2": 3.91, "asymmetry": 0.35, "Vzz_axis": "at 89° to its shortest bond (to Fe)", "isotope": "55Mn", "quadrupole_coupling_size_MHz": 31.2, "highest_NQR_line_MHz": 9.15}, "Mn2": {"Vzz_1e21_V_per_m2": 4.73, "asymmetry": 0.43, "Vzz_axis": "at 85° to its shortest bond (to Fe)", "isotope": "55Mn", "quadrupole_coupling_size_MHz": 37.7, "highest_NQR_line_MHz": 10.9}, "Mn3": {"Vzz_1e21_V_per_m2": -1.1, "asymmetry": 0.04, "Vzz_axis": "at 59° to its shortest bond (to Fe)", "isotope": "55Mn", "quadrupole_coupling_size_MHz": 8.78, "highest_NQR_line_MHz": 2.63}, "Mn4": {"Vzz_1e21_V_per_m2": 3.59, "asymmetry": 0.4, "Vzz_axis": "at 80° to its shortest bond (to Mn)", "isotope": "55Mn", "quadrupole_coupling_size_MHz": 28.6, "highest_NQR_line_MHz": 8.34}, "Mn5": {"Vzz_1e21_V_per_m2": 5.45, "asymmetry": 0.25, "Vzz_axis": "at 87° to its shortest bond (to Fe)", "isotope": "55Mn", "quadrupole_coupling_size_MHz": 43.5, "highest_NQR_line_MHz": 12.9}, "Mn6": {"Vzz_1e21_V_per_m2": 4.52, "asymmetry": 0.16, "Vzz_axis": "at 89° to its shortest bond (to Fe)", "isotope": "55Mn", "quadrupole_coupling_size_MHz": 36.1, "highest_NQR_line_MHz": 10.8}, "Mn7": {"Vzz_1e21_V_per_m2": 3.7, "asymmetry": 0.87, "Vzz_axis": "at 38° to its shortest bond (to Mn)", "isotope": "55Mn", "quadrupole_coupling_size_MHz": 29.6, "highest_NQR_line_MHz": 7.99}, "Fe1": {"Vzz_1e21_V_per_m2": -6.46, "asymmetry": 0.61}, "Fe2": {"Vzz_1e21_V_per_m2": -2.61, "asymmetry": 0.9}, "Fe3": {"Vzz_1e21_V_per_m2": 3.59, "asymmetry": 0.99}}}, "ground_state": {"method": "r²SCAN", "program": "dft", "energy_above_hull_meV_per_atom": 94, "magnetic_order": "ferrimagnetic", "kind_of_order_is_decided_in_this_method": false}, "notes_on_the_results": {"notes": ["By Löwdin's projections, Mn2's d orbitals hold 5.66 electrons, and dxy + dx²−y² − (dxz + dyz)/2 − dz² is +0.03, with z along the axis of Vzz; Mn5's d orbitals hold 5.68 electrons, and dxy + dx²−y² − (dxz + dyz)/2 − dz² is +0.07, with z along the axis of Vzz; Mn6's d orbitals hold 5.68 electrons, and dxy + dx²−y² − (dxz + dyz)/2 − dz² is +0.06, with z along the axis of Vzz. These counts move charge from anions to cations, so they compare only between sites with like neighbours, and to about 0.03 electron. A positive imbalance makes Vzz more positive, but uneven p orbitals, which aren't counted, often outweigh it.", "At Fe1, Fe2 and Fe3, a coarser mesh of k-points may change the gradient by up to a quarter, or by 0.04 × 10²¹ V/m² where it is small.", "Where the asymmetry is near 1, Vzz's sign and axis say little.", "The remaining notes are on the crystal's structure and ground state.", "The magnetic order is undecided, since the lowest states are too close to rank with confidence."]}, "run_times": {"this_property": ["r²SCAN single point with electric field gradients, 2 runs (20 atoms, spin-polarised): 3.6 min (320 k-points) and 7.8 min (686 k-points) on 16 vCPUs (AMD EPYC).", "r²SCAN single point (20 atoms, 320 k-points, spin-polarised): 4.5 min on 16 vCPUs (AMD EPYC).", "Together these used 4.2 vCPU-hours."]}}